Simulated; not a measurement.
{"title": "A matched pair for the selective deposition of Mo: MoCl₅, with aniline as the inhibitor, on Mo(110) and on AlN", "precursor": "MoCl₅ [molybdenum pentachloride]", "inhibitor": "aniline", "co-reactant": "H₂ [hydrogen]", "series": ["Selective deposition: MoCl₅ [molybdenum pentachloride], after each inhibitor, on two surfaces. The first is bare Mo(110), and the second is AlN(0001), with NH₂ on three in four of the top Al atoms and NH₃ on the rest", "Selective deposition: MoCl₅ [molybdenum pentachloride], after aniline, on two surfaces. The first is bare Mo(110), and the second is each member in turn"], "method": "Plane-wave PAW DFT, on periodic slabs. Learned potentials quenched any glass and proposed the poses and paths, and r²SCAN+rVV10 refined the lowest, so it gives the structures, bond lengths and charges. The other functionals' energies are single points on those structures, with hybrids only where the slab has a gap. A lower pose or path may exist, and only a few sorts of first reaction were searched. On a layer those were up to three sorts at what is left of the surface, and one attack on the inhibitor.", "known_errors": "Such calculations failed our test of whether they predict a measured selectivity. A kinetic rule, which we fixed beforehand, turned their energies into a call of growth on one surface, on the other, or with no selectivity. It was right for 22 of 50 published cases (44%), where always saying “no selectivity” is right for 25. Of the 25 selective cases it got 6 and had 3 backwards, and it called 9 of the other 25 selective. Where all the functionals agreed it was right for 19 of 38. On 24 further cases it got 11, as does that same guess. This tests the slabs, the energies and that rule together, and says nothing of any one energy's accuracy. The simpler comparisons of rates that are given here weren't tested themselves, and neither they nor the methods' agreement should be read as a forecast of whether or where a film grows. Each surface is one small, ideal patch, which is taken to stay as it is. A rate is that of the most reactive site that was found, however scarce, so a face with few such sites can seem as reactive as one with many. Steps, grain boundaries, dirt, later reactions, the precursor's decomposition in the gas and the growth of nuclei are left out, so a ratio of first steps' rates isn't a film's selectivity. This method's transition states missed our check against measurements: r²SCAN+rVV10 put 18 of 19, mostly of small molecules on silicon and metals, lower against the gas than experiments do, and was off by 0.38 eV on average (76% of their mean size, or 3.7 decades in a rate at 250 °C), and rev-vdW-DF2 by 0.30 eV (59%). A second check judged r²SCAN+rVV10's mean errors by pass marks that we fixed beforehand. Its measurements are mostly of small molecules, and its desorptions mostly of weakly bound ones, near 200 K. The 55 free-energy barriers to desorption from metals were 22% off, mostly too high, which passes, but is no better than guessing one value for all (rev-vdW-DF2 was 30% off, mostly too low, and misses). Without Au and Ag r²SCAN+rVV10's error is 32%, which would miss. The 31 on bare oxides and graphite were 18% off, which passes (rev-vdW-DF2 was 29% off, and misses). The 20 prefactors of desorption were 1.5 decades off, mostly too high, which only just passes, but is no better than guessing one value for all. The 16 free-energy barriers to a first reaction on metals were 26% off, mostly too low, which misses (rev-vdW-DF2 was 26% off, mostly too low, and misses). The 14 free-energy barriers to a layer's decomposition on metals were 51% off, mostly too high, which misses, and is no better than guessing one value for all (rev-vdW-DF2 was 50% off, and misses). The worst was four times too high, in a perfect layer that left its fragments no free site, and 3 more layers gave no value. The 10 chances that a precursor reacts at a collision were 4.2 decades off, too high in 8, which misses, and is no better than guessing one value for all (rev-vdW-DF2 was 4.0 decades off, too high in 8, and misses). About half of those references are our estimates from the dose that saturates a face, whereas the calculation is for its best site. The 12 chances that H₂ or CH₄ reacts at a collision with a metal were 1.6 decades off, too high in 12, which passes (rev-vdW-DF2 was 1.0 decades off, too high in 10, and passes). The 43 full layers' densities were 27% off, which misses. On metals the outcome was right for 42 of 43 molecules that react on heating, and 18 of 27 that leave whole, which misses. Another 5 of its slowest cases hadn't ended. No rate was checked for a precursor of Mo, Ru or Hf, on a native oxide, or for any precursor on a layer.", "definitions": "Energies are electronic ones, in eV, with no zero-point term. A binding energy, a top and a reaction energy count from the surface and the molecule apart, and are negative where they lie lower. A reaction's top is its highest saddle, or what stands in for one, and its products may lie higher still. Its barrier is that top above the whole molecule's bound state, as it's given. No barrier was searched between that state and the gas or a path's start, so the desorption barrier is taken as the binding's size. A reaction's values are those of the site where its path was followed, and its product may lie lower at another. A table of the fastest reaction's rates takes each method's own fastest at each temperature. Where an earlier saddle is given, though, it does lie between the gas and the bound state, and the top is the highest after it. But on a layer each reaction's way in from the gas was followed too, and gives the top where it's the harder step. A layer's loss counts from the intact layer, with any co-reactant apart. It's that of one of the better-held molecules, so a weaker one may go sooner, and the last ones later. A method that has no value for it is given r²SCAN+rVV10's in the fates. Those and the uptakes are a freshly dosed layer's, before any co-reactant. A star marks what is bound to the surface, and ·H a molecule or ligand that has taken up a hydrogen.", "rates": {"about": "Rates are by transition-state theory, from each named method's energies on r²SCAN+rVV10's structures, with a value for each temperature. The spread is the range of the methods' logarithms. rev-vdW-DF2 and optB88-vdW are close kin, so their agreement shows little. Gases are ideal, with their translation, rigid rotation, symmetry number and spin. Calculated vibrations are r²SCAN+rVV10's harmonic ones, of the whole molecule and of the surface's light atoms that it engages. A small imaginary one counts as real, and any under 50 cm⁻¹ is raised to that. Vibrations from the clean face are r²SCAN+rVV10's harmonic ones for the same sort of state without the inhibitor, so they leave out any entropy that crowding takes. Estimated vibrations come from a rule of ours, which turns a gas's rigid motions into soft vibrations and is fitted to calculated ones, so their prefactors are only typical ones. On 919 calculated states, most of them outside that fit, it misses the free energy's thermal part by 12% on average (about 13-fold in a rate at 280 °C), and by far more with bulky ligands, so it's shifted to match a like calculated state where there is one. Every site is taken to cover 0.2 nm², to match the calculated one, to ignore its neighbours and to trap each molecule that strikes it while it's empty. Desorption follows from that by detailed balance. Where an earlier saddle lies between the gas and the bound molecule, desorption has to cross that too. “At once” marks a constant over kT/h, about 10¹³ s⁻¹, where this theory fails and no spread is given. A reaction's rate is how fast an unreacted site is converted for good, if that were its only reaction. A product can fall back until its by-product leaves, or until a further step uses it up, which is assumed to take a second. Only the time that a site spends unreacted is counted, so a rate can exceed that step's. A reaction with no barrier, whose product lies below the bound molecule, is taken straight from the gas, with no wait as that molecule, so its rate is an upper limit. A layer's group that leaves as a molecule counts as lost only once it's in the gas. An H atom that splits off an arriving molecule on a metal is assumed not to return. The rate includes the wait for a molecule, so it can't exceed the collisions, and methods that all reach that limit may still differ on the barrier. Tunnelling, other conformers and a weakly bound molecule's free gliding are left out, so the spread isn't the whole error. These are single steps on an ideal face, and not rates of growth.", "celsius": [250, 400, 550], "pressures_Pa": {"precursor": 10, "inhibitor": 100, "co-reactant": 100}}, "surfaces": {"Mo(110)": {"is": "bare Mo(110)", "work_function_eV": {"r²SCAN+rVV10": 4.74}}, "AlN": {"is": "AlN(0001), with NH₂ on three in four of the top Al atoms and NH₃ on the rest", "note": "The slab is undoped, so the field of the crystal's spontaneous polarisation isn't screened by carriers. Its lowest empty level lies at its back, which narrows its gap and can take an adsorbate's electron.", "slab's_band_edges_from_the_vacuum_eV": {"r²SCAN+rVV10": {"highest_filled": -5.23, "lowest_empty": -2.35}, "HSE06-D3(BJ)": {"highest_filled": -5.87, "lowest_empty": -2.41}}}}, "precursor_on_the_clean_surfaces": {"Mo(110)": {"cell": "1.12 nm², 64 atoms before the gas, 3×3 k-points and 510 eV", "doubts": ["Some of these results are doubtful; see the notes after them."], "whole_molecule": {"held_by": "4 bonds between its Mo and the face's Mo and 8 bonds between its Cl and the face's Mo", "shortest_distances_Å": {"its Mo to the face's Mo": 2.58, "its Cl to the face's Mo": 2.41}, "its_most_stretched_bond": "Mo–Cl, by 16%", "binding_energy_eV": {"r²SCAN+rVV10": -6.78, "rev-vdW-DF2": -6.31, "optB88-vdW": -6.23, "spread": "0.55 eV (8%)"}, "vibrations": "calculated", "desorption": {"log10_prefactor_per_second_at_400_C": 17.4, "log10_rate_constant_per_second": {"r²SCAN+rVV10": [-46.6, -32.3, -23.3], "rev-vdW-DF2": [-42.0, -28.8, -20.4], "optB88-vdW": [-41.3, -28.2, -19.9], "spread": [5.3, 4.1, 3.4]}}}, "fastest_reaction_by_r²SCAN+rVV10_at_400_C": {"equation": "MoCl₅ → MoCl₄* + Cl*", "doubts": ["Some of these results are doubtful; see the notes after them."], "sort": "scission of its Mo–Cl bond", "bader_charge_of_the_gas's_atoms_at_its_end_e": -2.19, "reaction_energy_eV": {"r²SCAN+rVV10": -7.56, "rev-vdW-DF2": -6.98, "optB88-vdW": -6.85, "spread": "0.71 eV (9%)"}, "vibrations": "calculated", "notes_on_the_results": {"doubts": ["No barrier was found on the path to its product, so its rate is an upper limit."]}}, "notes_on_the_results": {"doubts": ["The search for poses also met a reacted state (MoCl₅ → MoCl₃* + Cl* + Cl*) at about -7.7 eV in r²SCAN+rVV10, below the bound molecule and every product on the surface that is given. No path to it is given, so the molecule may be held more firmly than these values and rates suggest."]}}, "AlN": {"cell": "1.00 nm², 144 atoms before the gas, 1×1 k-points and 510 eV", "doubts": ["Some of these results are doubtful; see the notes after them."], "whole_molecule": {"held_by": "1 bond between its Mo and the face's N and 9 hydrogen bonds between its Cl and the face's H", "shortest_distances_Å": {"its Mo to the face's N": 1.83, "its Cl to the face's H": 1.93}, "its_most_stretched_bond": "Mo–Cl, by 9%", "bader_charge_of_the_bound_molecule_e": -0.87, "binding_energy_eV": {"r²SCAN+rVV10": -1.38, "rev-vdW-DF2": -1.12, "optB88-vdW": -1.27, "HSE06-D3(BJ)": -1.76, "spread": "0.64 eV (46%)"}, "vibrations": "calculated"}, "fastest_reaction_by_r²SCAN+rVV10_at_400_C": {"equation": "N–H* + MoCl₅ → N–MoCl₄* + HCl", "doubts": ["Some of these results are doubtful; see the notes after them."], "sort": "exchange of its Cl with the face's N–H", "lengths_at_its_top_Å": {"N–H, parting": 1.05, "Mo–Cl, parting": 2.37, "Mo–N, forming": 1.94}, "top_eV": {"r²SCAN+rVV10": -0.69, "optB88-vdW": -0.65, "HSE06-D3(BJ)": -0.9}, "reaction_energy_with_the_by_product_in_the_gas_eV": {"r²SCAN+rVV10": -1.78, "rev-vdW-DF2": -1.54, "optB88-vdW": -1.69, "HSE06-D3(BJ)": -2.24, "spread": "0.70 eV (39%)"}, "desorption_barrier_of_the_by_product_eV": {"r²SCAN+rVV10": 0.43, "rev-vdW-DF2": 0.4, "optB88-vdW": 0.47, "HSE06-D3(BJ)": 0.43, "spread": "0.07 eV (16%)"}, "vibrations": "calculated", "log10_prefactor_per_second_at_400_C": 13.7, "notes_on_the_results": {"doubts": ["Its path starts from a form in which a proton has moved. The one way there that DFT traced has a saddle above the rest of its path, at about -0.19 eV in r²SCAN+rVV10. The bound molecule lies behind that too, so it counts in the rate from the gas, but not in the barrier from there. Another way might be lower."]}}, "other_reactions": [{"equation": "MoCl₅ → MoCl₄(NH)* + Cl*, with what it took from the face in brackets", "doubts": ["Some of these results are doubtful; see the notes after them."], "r²SCAN+rVV10": {"reaction_energy_eV": -2.83}, "notes_on_the_results": {"doubts": ["Its reaction energy is that of a lower form of the product, to which no way was calculated."]}}], "notes_on_the_results": {"doubts": ["2 of the face's protons moved to, or well towards, another atom under the bound molecule. The binding includes that, and no barrier to it was searched for."]}}}, "inhibitor_on_the_clean_surfaces": {"Mo(110)": {"cell": "1.12 nm², 64 atoms before the gas, 3×3 k-points and 510 eV", "whole_molecule": {"held_by": "10 bonds between its C and the face's Mo and 1 bond between its N and the face's Mo", "shortest_distances_Å": {"its C to the face's Mo": 2.2, "its N to the face's Mo": 2.3}, "its_most_stretched_bond": "C–C, by 5%", "bader_charge_of_the_bound_molecule_e": -0.97, "binding_energy_eV": {"r²SCAN+rVV10": -3.47, "rev-vdW-DF2": -3.16, "optB88-vdW": -2.94, "spread": "0.53 eV (15%)"}, "vibrations": "calculated", "desorption": {"log10_prefactor_per_second_at_400_C": 18.8, "log10_rate_constant_per_second": {"r²SCAN+rVV10": [-14.3, -6.9, -2.2], "rev-vdW-DF2": [-11.3, -4.6, -0.3], "optB88-vdW": [-9.2, -2.9, 1.0], "spread": [5.1, 4.0]}}}, "fastest_reaction_by_r²SCAN+rVV10_at_400_C": {"equation": "aniline → NHPh* + H*, by N–H scission", "doubts": ["Some of these results are doubtful; see the notes after them."], "sort": "scission of its N–H bond", "lengths_at_its_top_Å": {"N–H, parting": 1.4}, "bader_charge_of_the_gas's_atoms_at_its_end_e": -1.69, "barrier_eV": {"r²SCAN+rVV10": 0.92, "rev-vdW-DF2": 0.9, "optB88-vdW": 0.92, "spread": "0.02 eV (2%)"}, "top_eV": {"r²SCAN+rVV10": -2.55, "rev-vdW-DF2": -2.26, "optB88-vdW": -2.02, "spread": "0.53 eV (21%)"}, "reaction_energy_eV": {"r²SCAN+rVV10": -3.72, "rev-vdW-DF2": -3.34, "optB88-vdW": -3.16, "spread": "0.56 eV (15%)"}, "vibrations": "calculated", "log10_prefactor_per_second_at_400_C": 13.5, "notes_on_the_results": {"doubts": ["By r²SCAN+rVV10 at 400 °C its H could return within a second, so its rate holds only if that H is carried off.", "Its reaction energy is that of a lower form of the product, to which no way was calculated."]}}, "log10_rate_of_the_fastest_reaction_per_site_per_second": {"r²SCAN+rVV10": [5.3, 5.3, 5.3], "rev-vdW-DF2": [5.3, 5.3, 5.3], "optB88-vdW": [5.3, 5.3, 5.3], "spread": [0.0, 0.0, 0.0]}, "other_reactions": [{"equation": "aniline → C₆H₆N* + H*, by C–H scission", "r²SCAN+rVV10": {"reaction_energy_eV": -3.48}}]}, "AlN": {"cell": "1.00 nm², 144 atoms before the gas, 1×1 k-points and 510 eV", "whole_molecule": {"held_by": "no bond or hydrogen bond, going by distances", "shortest_distances_Å": {"its H to the face's H": 2.3}, "bader_charge_of_the_bound_molecule_e": 0.01, "binding_energy_eV": {"r²SCAN+rVV10": -0.66, "rev-vdW-DF2": -0.56, "optB88-vdW": -0.74, "HSE06-D3(BJ)": -0.65, "ωB97M-V": -0.73, "spread": "0.18 eV (27%)"}, "vibrations": "calculated", "desorption": {"log10_prefactor_per_second_at_400_C": 16.4, "log10_rate_constant_per_second": {"r²SCAN+rVV10": [11.4, 12.5, 13.2], "rev-vdW-DF2": [12.3, "at once", "at once"], "optB88-vdW": [10.6, 11.9, 12.7], "HSE06-D3(BJ)": [11.5, 12.6, "at once"], "ωB97M-V": [10.7, 12.0, 12.8], "spread": [1.7, null, null]}}}, "fastest_reaction_by_r²SCAN+rVV10_at_400_C": {"equation": "NH₂* + aniline → NHPh* + NH₃", "doubts": ["Some of these results are doubtful; see the notes after them."], "sort": "condensation of its N–H with the face's N–H group", "lengths_at_its_top_Å": {"N–H, parting": 1.02, "H–N, forming": 2.5, "Al–N, forming": 3.63}, "barrier_eV": {"r²SCAN+rVV10": 1.91, "rev-vdW-DF2": 1.74, "optB88-vdW": 1.76, "HSE06-D3(BJ)": 1.92, "ωB97M-V": 1.87, "spread": "0.18 eV (9%)"}, "top_eV": {"r²SCAN+rVV10": 1.25, "rev-vdW-DF2": 1.18, "optB88-vdW": 1.02, "HSE06-D3(BJ)": 1.27, "ωB97M-V": 1.14, "spread": "0.25 eV (20%)"}, "reaction_energy_with_the_by_product_in_the_gas_eV": {"r²SCAN+rVV10": 0.35, "rev-vdW-DF2": 0.4, "optB88-vdW": 0.31, "HSE06-D3(BJ)": 0.28, "ωB97M-V": 0.33, "spread": "0.12 eV (34%)"}, "desorption_barrier_of_the_by_product_eV": {"r²SCAN+rVV10": 0.34, "rev-vdW-DF2": 0.3, "optB88-vdW": 0.36, "HSE06-D3(BJ)": 0.32, "ωB97M-V": 0.34, "spread": "0.06 eV (18%)"}, "vibrations": "calculated", "log10_prefactor_per_second_at_400_C": 12.0, "notes_on_the_results": {"doubts": ["A stretch of its way has no located saddle, and a higher one may lie there.", "Its saddle is very loose, or another motion's."]}}, "log10_rate_of_the_fastest_reaction_per_site_per_second": {"r²SCAN+rVV10": [-12.4, -9.5, -7.6], "rev-vdW-DF2": [-11.7, -9.0, -7.2], "optB88-vdW": [-10.1, -7.7, -6.2], "HSE06-D3(BJ)": [-12.6, -9.6, -7.7], "ωB97M-V": [-11.4, -8.7, -7.0], "spread": [2.5, 1.9, 1.5]}}}, "inhibitor_layers": {"Mo(110)": {"form": "a layer of C₆H₆N from aniline, held by N–Mo and C–Mo bonds (aniline → C₆H₆N* + ½ H₂)", "molecules_in_the_cell": 4, "molecules_per_nm2": 2.6, "height_Å": 2.8, "bonds_to_the_face": {"N–Mo": {"for_each_molecule": 2.2, "mean_Å": 2.29}, "C–Mo": {"for_each_molecule": 9.5, "mean_Å": 2.43}}, "share_of_the_face_hidden_from_above": 0.93, "widest_opening_from_above_Å": 1.1, "widest_opening_with_one_missing_Å": 4.7, "energy_of_adding_the_first_eV": {"r²SCAN+rVV10": -3.3, "rev-vdW-DF2": -3.06, "optB88-vdW": -2.84, "spread": "0.46 eV (14%)"}, "loss_by_H₂": {"equation": "C₆H₆N* + H₂ → aniline + H*", "doubts": ["Some of these results are doubtful; see the notes after them."], "top_eV": {"r²SCAN+rVV10": 1.12, "rev-vdW-DF2": 1.14, "optB88-vdW": 1.23, "spread": "0.11 eV (10%)"}, "note": "In r²SCAN+rVV10 its top is crossed far faster than this, and the rate is set by the escape of what leaves.", "reaction_energy_with_the_by_product_adsorbed_eV": {"r²SCAN+rVV10": -0.27, "rev-vdW-DF2": -0.11, "optB88-vdW": -0.04, "spread": "0.23 eV (85%)"}, "reaction_energy_with_the_by_product_in_the_gas_eV": {"r²SCAN+rVV10": 2.42, "rev-vdW-DF2": 2.2, "optB88-vdW": 2.02, "spread": "0.40 eV (17%)"}, "the_same_with_the_product_settled_to_a_lower_form_which_the_rates_do_not_use_eV": {"r²SCAN+rVV10": 2.03, "rev-vdW-DF2": 1.83, "optB88-vdW": 1.66, "spread": "0.37 eV (18%)"}, "vibrations": "calculated", "notes_on_the_results": {"doubts": ["A stretch of its way has no located saddle, and a higher one may lie there.", "One of its bonds parts where no saddle was located, so its saddle is that of another stage.", "The layer is crowded, in that its weakest molecule gains 0.5 eV less than a lone one in r²SCAN+rVV10. Any one molecule's loss can relieve that, so a fast loss may only thin the layer."]}}}, "AlN": {"no_layer": "No layer was built, since by r²SCAN+rVV10 the whole molecule leaves within a second even at 100 °C, and no reaction that was found would leave a lasting product within an hour at 1 kPa and up to 400 °C."}}, "precursor_on_a_full_layer": {"Mo(110)": {"cell": "1.54 nm², with 140 atoms in the slab and its layer, 2×2 k-points and a cutoff of 510 eV", "doubts": ["Some of these results are doubtful; see the notes after them."], "whole_molecule": {"held_by": "the charge that it has traded with the surface, with hydrogen bonding of its Cl to an inhibitor's H", "shortest_distances_Å": {"its Cl to an inhibitor's H": 2.27}, "height_of_its_Mo_above_the_undisturbed_layer's_highest_heavy_atom_Å": 3.3, "bader_charge_of_the_bound_molecule_e": -0.88, "binding_energy_eV": {"r²SCAN+rVV10": -2.32, "rev-vdW-DF2": -1.84, "optB88-vdW": -2.09, "spread": "0.48 eV (21%)"}, "vibrations": "estimated", "desorption": {"log10_prefactor_per_second_at_400_C": 16.8, "log10_rate_constant_per_second": {"r²SCAN+rVV10": [-4.1, 0.6, 3.5], "rev-vdW-DF2": [0.5, 4.1, 6.4], "optB88-vdW": [-2.0, 2.3, 4.9], "spread": [4.6, 3.5, 2.9]}}}, "fastest_reaction_by_r²SCAN+rVV10_at_400_C": {"equation": "[C₆H₅N]H* + MoCl₅ → [C₆H₅N]MoCl₄* + HCl, where the inhibitor's group is in square brackets", "sort": "an attack at the inhibitor's own N–H", "lengths_at_its_top_Å": {"N–H, parting": 1.53, "H–Cl, forming": 1.43, "Mo–N, forming": 1.88}, "barrier_eV": {"r²SCAN+rVV10": 1.76, "rev-vdW-DF2": 1.5, "optB88-vdW": 1.49, "spread": "0.27 eV (15%)"}, "reaction_energy_with_the_by_product_in_the_gas_eV": {"r²SCAN+rVV10": -0.73, "rev-vdW-DF2": -0.54, "optB88-vdW": -0.74, "spread": "0.20 eV (27%)"}, "desorption_barrier_of_the_by_product_eV": {"r²SCAN+rVV10": 0.6, "rev-vdW-DF2": 0.57, "optB88-vdW": 0.63, "spread": "0.06 eV (10%)"}, "vibrations": "estimated", "log10_prefactor_per_second_at_400_C": 12.0}, "note_on_the_rates": "They take the molecule to wait as the bound ion, whose coverage isn't known. An empty site's rate, which is an upper limit, has a log10 of 2.3 at 400 °C in r²SCAN+rVV10.", "log10_rate_of_the_fastest_reaction_per_site_per_second": {"r²SCAN+rVV10": [-1.2], "rev-vdW-DF2": [-2.4, 0.5, 0.4], "optB88-vdW": [-2.3, 0.9, 2.0]}, "notes_on_the_results": {"doubts": ["The bound precursor is partly or wholly an ion, with no bond to the face or the layer. Such ions repel, so this binding holds only for about one to a cell, and doesn't show that they would fill the sites. No hybrid checked that transfer of charge, which semilocal functionals tend to overstate."]}}}, "precursor_on_a_layer_with_one_molecule_missing": {"Mo(110)": {"cell": "1.54 nm², with 127 atoms in the slab and its layer, 2×2 k-points and a cutoff of 510 eV", "not_searched": ["No further reaction was searched, since in the learned potential the precursor reacts freely with the face itself."], "whole_molecule": {"held_by": "bonding of its Mo to the face's Mo and bonding of its Cl to the face's Mo", "shortest_distances_Å": {"its Cl to the face's Mo": 2.48, "its Mo to the face's Mo": 2.53}, "height_of_its_Mo_above_the_undisturbed_layer's_highest_heavy_atom_Å": -0.2, "bader_charge_of_the_bound_molecule_e": -2.05, "binding_energy_eV": {"r²SCAN+rVV10": -6.45, "rev-vdW-DF2": -5.9, "optB88-vdW": -5.85, "spread": "0.60 eV (9%)"}, "vibrations": "estimated", "desorption": {"log10_prefactor_per_second_at_400_C": 18.1, "log10_rate_constant_per_second": {"r²SCAN+rVV10": [-42.8, -29.2, -20.6], "rev-vdW-DF2": [-37.5, -25.1, -17.2], "optB88-vdW": [-37.0, -24.7, -16.9], "spread": [5.8, 4.5, 3.7]}}}, "fastest_reaction_by_r²SCAN+rVV10_at_400_C": {"equation": "MoCl₅ → MoCl₄* + Cl*", "doubts": ["Some of these results are doubtful; see the notes after them."], "sort": "scission of its Mo–Cl bond", "reaction_energy_eV": {"r²SCAN+rVV10": -6.49, "rev-vdW-DF2": -5.87, "optB88-vdW": -5.77, "spread": "0.72 eV (11%)"}, "vibrations": "from the clean face and estimated", "notes_on_the_results": {"doubts": ["No barrier was found on the path to its product, so its rate is an upper limit.", "That nothing hinders its way from the gas is the learned potential's finding alone."]}}, "log10_rate_of_the_fastest_reaction_per_site_per_second": {"r²SCAN+rVV10": [4.1, 4.1, 4.0], "rev-vdW-DF2": [4.1, 4.1, 4.0], "optB88-vdW": [4.1, 4.1, 4.0], "spread": [0.0, 0.0, 0.0]}}}, "comparison": {"about": "These are calculated steps on ideal slabs, and no forecast of whether or where a film grows, even where the methods agree. A rule that we built on such steps called 22 of 50 published cases of selective deposition rightly (44%), where always saying “no selectivity” gets 25. What follows comes from the same states as the rates above. The precursor's uptake is how often an empty site gains it for at least a second. Where the bound molecule stays that long, every collision is assumed to count, less any that a calculated saddle before that state turns back. Otherwise it's the collisions times the chance of its likeliest reaction that leaves its central atom there. It has a range where a product can fall back or carry that atom off, or where the whole molecule, if it ignored its neighbours, would fill most sites but leaves within a second, as the further step that uses that state up takes a second or no time. Where r²SCAN+rVV10 has a by-product leave within that second, its calculated exit is the further step, and gives no range. By our own criterion the inhibitor stays where a lone molecule takes the layer's form within 100 s at 100 Pa, and then can't return to the gas within a second. A form that loses an H to a metal, or an acidic one to a bare metallic nitride's N or a metal's adsorbed O (whose hop to the metal is assumed), stays instead unless it's over 0.2 eV uphill in free energy, with that H adsorbed or gone as H₂ at 0.1 Pa, and always where we lack the H's energy. The layer is then taken to be complete, unless heat removes one of its molecules, or takes one over the top of a scission on a metal (other than a β hydrogen's), within a second, which may only thin it, and the precursor then has no rate. Nor has it where a form that wouldn't last crosses such a top, or loses one of two fragments other than H, sooner than it returns to the gas. Otherwise, where no form stays the surface is taken to be clean, though a few molecules may still break there, and where only another form does, whose layer wasn't calculated, the precursor has no rate. A layer is full by our own cut-off on what a further molecule gains, and a missing molecule's site is as it was before the inhibitor came. Further bonds, cross-links and reactions of a molecule's leftover ligands are left out, and only a few sorts of loss were searched. A form that has given off a by-product is assumed not to return, though on a hydroxylated oxide it might, by taking a neighbouring OH's proton.", "the_inhibitor's_fate": {"Mo(110)": {"note": "These leave out its decomposition, which has no calculated rate.", "r²SCAN+rVV10": ["stays unless it decomposes", "stays unless it decomposes", "stays unless it decomposes"], "rev-vdW-DF2": ["stays unless it decomposes", "stays unless it decomposes", "stays unless it decomposes"], "optB88-vdW": ["stays unless it decomposes", "stays unless it decomposes", "stays unless it decomposes"]}, "AlN": {"r²SCAN+rVV10": ["reacts too slowly to stay", "reacts too slowly to stay", "reacts too slowly to stay"], "rev-vdW-DF2": ["reacts too slowly to stay", "reacts too slowly to stay", "reacts too slowly to stay"], "optB88-vdW": ["reacts too slowly to stay", "reacts too slowly to stay", "reacts too slowly to stay"], "HSE06-D3(BJ)": ["reacts too slowly to stay", "reacts too slowly to stay", "reacts too slowly to stay"], "ωB97M-V": ["reacts too slowly to stay", "reacts too slowly to stay", "reacts too slowly to stay"]}}, "log10_of_the_precursor's_uptake_on_Mo(110)_over_that_on_AlN": {"without the inhibitor": {"r²SCAN+rVV10": [3.8], "rev-vdW-DF2": [4.6, 4.7, 4.7], "optB88-vdW": [2.9, 3.4]}}, "at_400_C": {"the inhibitor": "By r²SCAN+rVV10, on Mo(110) the inhibitor stays unless it decomposes, and on AlN it reacts too slowly to stay. On Mo(110) no rate is given for the layer's loss by heat. The film's own surface is like Mo(110), so in this model further doses of the inhibitor would fare on the film as they do there.", "without the inhibitor": "By r²SCAN+rVV10, on Mo(110) the precursor binds by 6.8 eV and stays, and is assumed to be taken up at every collision, which is an upper limit, as any barrier on its way in is left out. On AlN the precursor is taken up by reacting (N–H* + MoCl₅ → N–MoCl₄* + HCl), at about 10^1 s⁻¹. On AlN that reaction may have an easier way than the one that is given, so the rate may be too low. Its calculated uptake is at least tenfold faster on Mo(110) by all 3 methods. It's over 1 s⁻¹ on both by r²SCAN+rVV10 and optB88-vdW."}}, "run_times": {"about": "Measured hours of all the calculations that this pair draws on, most of which other records share. A card is a GPU.", "programs": ["dft", "dft", "PET-MAD-S 1.6.0", "simple-dftd3 1.7"], "r²SCAN+rVV10": {"core_hours": 1087.09, "card_hours": 0.94}, "rev-vdW-DF2": {"core_hours": 108.21}, "optB88-vdW": {"core_hours": 108.59}, "HSE06-D3(BJ)": {"core_hours": 2.52, "card_hours": 0.13}, "ωB97M-V": {"core_hours": 4.96, "card_hours": 0.08}, "searches, and other runs": {"core_hours": 296.63, "card_hours": 0.26}}}